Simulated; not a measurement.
{"material": "amorphous Hf₀.₈Sc₀.₂O₁.₉ on monolayer WSe₂", "family": "amorphous insulators on monolayer channels", "design": {"channel": "WSe2", "host": "Hf", "guest": "Sc", "share": 0.2, "nitrogen": 0}, "what": "one periodic stack of amorphous Hf₀.₈Sc₀.₂O₁.₉ and monolayer WSe₂, with two interfaces", "formula": "Hf32Sc8W12H8O80Se24", "method": "A stack is periodic, with one perfect trigonal prismatic sheet of 12 formula units between the two faces of a film of the insulator. The film was melted and quenched alone by the learned potential PET-MAD, with every mass set to 25 u, and four hydrogens on each face, which extra anions balance (two H₂O in an oxide). Restraints kept it within 21 Å, the anions apart, and each hydrogen on an anion near its face. That potential, with D3's dispersion, laid the sheet on the film and set the stack's height. Then r²SCAN+rVV10 relaxed its atoms for up to about eight steps at Γ, and r²SCAN at one other k-point lined up the sheet and the film's middle by the potentials at their atoms. The insulator's edges are medians over 6 cells of the glass alone, which PET-MAD quenched and r²SCAN relaxed. They are from PBE0 with 1/ε∞ of exact exchange, in one snapshot of PET-MAD's zero-point and 300 K vibrations. The sheet is cut from the 2H crystal, as r²SCAN+rVV10 relaxes that. Its edges are the free sheet's in HSE06, each moved as spin–orbit coupling moves r²SCAN's. The code is our DFT code, but for the crystal, the spin–orbit shifts and the glass's ε∞, which are VASP's.", "check_against_measurements": {"summary": "This method failed its check, against 20 barriers for holes by photoemission on MoS₂ and WS₂ of one or more layers. A change of insulator was 1.31 eV off (root mean square), where 0.5 was allowed and predicting no change gives 1.28. The values were 1.0 eV off, and the worst, one each of TiO₂ and ZnO, 2.5 eV. Three changes of channel on silica were 0.95 eV off, against 0.57. Six conduction edges by internal photoemission were from 0.4 eV too low to 1.4 eV too high. These figures are from before hydrogen was tethered to the anions in the melt. The channel's gap, which the barrier for electrons subtracts, is unchecked, as are the density, the permittivity and the bonds.", "properties": {}}, "caveats": ["The barriers rest on the dipoles of the film's faces, which the potential and the assumed amount of hydrogen set, and the standard errors leave that out. The potential feels no long-range field, and nothing keeps a film unpolarised. So a stack's barriers are for the film's middle, between faces whose own can differ by 2 eV. An insulator that is grown on a sheet may meet it quite differently, and its screening of the sheet's gap isn't included.", "A stack has a gap if r²SCAN gives it over 0.3 eV at its one k-point. The others are averaged in, and the mean is unsound if they are the majority.", "By our own rule, a cell is partly crystallised if its cations' strongest Bragg peak is over half a perfect crystal's. Glassy ones have 0.15 to 0.4 of it, and some lie between.", "The hybrid's gaps of these glasses can miss those of real films by about 2 eV either way. Silica's is 9.9 eV against a measured 8.9 (Afanas'ev and Stesmans, 2000).", "The quick quench leaves defects in some films, such as molecules of water, or silicon with under four anions."], "this_stack": {"electron_barrier_ev": 1.497, "hole_barrier_ev": 2.971, "r2scan_gap_at_one_k_point_ev": 2.268}, "mean_of_all_stacks": {"electron_barrier_ev": 1.656, "hole_barrier_ev": 2.814, "percent_with_a_gap": 100.0}, "partly_crystallised": false, "strongest_bragg_peak_of_the_cations": 0.205, "closest_pair_across_without_hydrogen": {"atoms": "Se–O", "angstrom": 2.94}, "hydrogens_on_no_anion": 0, "quench_ps": 14.7, "structure_from_learned_potential": {"lattice_angstrom": [[11.424, 0.0, 0.0], [-5.712, 9.894, 0.0], [0.0, 0.0, 24.738]], "sites_fractional": [["W", 0.1854, 0.7007, 0.0669], ["Se", 0.8516, 0.3678, 0.9992], ["Se", 0.8508, 0.3677, 0.1325], ["W", 0.3507, 0.0337, 0.0668], ["Se", 0.0187, 0.701, 0.9995], ["Se", 0.0174, 0.7005, 0.1329], ["W", 0.1847, 0.1998, 0.0673], ["Se", 0.8508, 0.8662, 0.9993], ["Se", 0.8502, 0.8669, 0.134], ["W", 0.3509, 0.533, 0.0672], ["Se", 0.0186, 0.1992, 0.0001], ["Se", 0.0173, 0.2003, 0.1341], ["W", 0.517, 0.8663, 0.0665], ["Se", 0.1859, 0.5344, 0.0], ["Se", 0.1839, 0.5332, 0.1342], ["W", 0.517, 0.3661, 0.0667], ["Se", 0.1845, 0.0339, 0.9994], ["Se", 0.1841, 0.0331, 0.1345], ["W", 0.6844, 0.6998, 0.0668], ["Se", 0.35, 0.3663, 0.9996], ["Se", 0.3513, 0.3667, 0.1345], ["W", 0.8519, 0.0332, 0.0665], ["Se", 0.5171, 0.6992, 0.9995], ["Se", 0.5181, 0.7002, 0.1339], ["W", 0.6833, 0.2016, 0.0655], ["Se", 0.3511, 0.8669, 0.9995], ["Se", 0.3518, 0.8674, 0.1343], ["W", 0.8503, 0.5341, 0.066], ["Se", 0.5159, 0.1997, 0.9987], ["Se", 0.5184, 0.2005, 0.1339], ["W", 0.0176, 0.8678, 0.0667], ["Se", 0.6832, 0.533, 0.9992], ["Se", 0.6842, 0.533, 0.1337], ["W", 0.0188, 0.3671, 0.0665], ["Se", 0.6843, 0.033, 0.9992], ["Se", 0.685, 0.037, 0.1317], ["O", 0.3787, 0.7063, 0.3868], ["Hf", 0.3024, 0.0117, 0.6898], ["O", 0.0098, 0.6837, 0.5671], ["O", 0.7056, 0.5459, 0.4597], ["O", 0.4951, 0.8454, 0.5012], ["O", 0.5824, 0.4803, 0.7549], ["O", 0.021, 0.132, 0.3759], ["O", 0.1748, 0.1956, 0.4611], ["O", 0.7686, 0.2511, 0.2511], ["O", 0.4131, 0.5829, 0.5427], ["Hf", 0.7679, 0.7164, 0.4132], ["O", 0.7167, 0.8116, 0.5363], ["Hf", 0.2716, 0.1659, 0.7948], ["O", 0.1523, 0.5448, 0.6915], ["Hf", 0.5925, 0.2017, 0.6082], ["O", 0.5535, 0.0579, 0.2991], ["O", 0.5588, 0.991, 0.4127], ["O", 0.8922, 0.7272, 0.3508], ["O", 0.9558, 0.2982, 0.6915], ["Hf", 0.1405, 0.3199, 0.4085], ["O", 0.4304, 0.5433, 0.2795], ["O", 0.6616, 0.9064, 0.2345], ["O", 0.2324, 0.7583, 0.3116], ["Sc", 0.3043, 0.1892, 0.5167], ["Sc", 0.0515, 0.6808, 0.4815], ["O", 0.5059, 0.2925, 0.3696], ["O", 0.4448, 0.2404, 0.5882], ["Sc", 0.194, 0.4217, 0.5417], ["Hf", 0.4311, 0.8898, 0.341], ["O", 0.3495, 0.5077, 0.8626], ["Hf", 0.4107, 0.9584, 0.4665], ["O", 0.3667, 0.2192, 0.7085], ["O", 0.1265, 0.2281, 0.6671], ["O", 0.5136, 0.1193, 0.6826], ["O", 0.7561, 0.0806, 0.4973], ["O", 0.939, 0.0869, 0.269], ["O", 0.7901, 0.435, 0.3491], ["O", 0.6439, 0.6898, 0.824], ["O", 0.5141, 0.0432, 0.5549], ["O", 0.3902, 0.6309, 0.752], ["O", 0.7965, 0.193, 0.3532], ["O", 0.9624, 0.4786, 0.4818], ["Hf", 0.6051, 0.7341, 0.2911], ["O", 0.6598, 0.3822, 0.6593], ["Sc", 0.2896, 0.584, 0.3241], ["O", 0.9303, 0.5817, 0.2573], ["O", 0.0898, 0.4348, 0.3567], ["Sc", 0.6419, 0.2632, 0.3136], ["O", 0.1529, 0.8415, 0.6503], ["Hf", 0.9275, 0.4236, 0.3959], ["O", 0.1653, 0.1926, 0.8532], ["O", 0.2071, 0.5779, 0.5822], ["Hf", 0.1812, 0.3903, 0.7127], ["O", 0.1235, 0.9839, 0.5228], ["O", 0.9425, 0.2633, 0.4411], ["O", 0.9593, 0.788, 0.4544], ["O", 0.2868, 0.3546, 0.7728], ["Hf", 0.579, 0.2953, 0.7366], ["Hf", 0.4646, 0.5492, 0.7985], ["O", 0.7288, 0.6965, 0.2487], ["O", 0.4622, 0.22, 0.803], ["O", 0.317, 0.4246, 0.37], ["Hf", 0.8475, 0.2917, 0.5108], ["O", 0.2174, 0.4754, 0.4657], ["O", 0.8355, 0.9214, 0.4306], ["Hf", 0.1102, 0.7982, 0.3531], ["Hf", 0.084, 0.0751, 0.3086], ["O", 0.3469, 0.4675, 0.6581], ["Hf", 0.429, 0.3858, 0.3162], ["O", 0.328, 0.7678, 0.6574], ["Hf", 0.3814, 0.667, 0.4636], ["O", 0.9941, 0.2964, 0.5651], ["Hf", 0.7403, 0.7888, 0.6108], ["O", 0.0803, 0.4004, 0.7824], ["O", 0.654, 0.5822, 0.5898], ["O", 0.0328, 0.3601, 0.8977], ["O", 0.3033, 0.9148, 0.3948], ["O", 0.6365, 0.6173, 0.3492], ["O", 0.7687, 0.3681, 0.761], ["O", 0.2094, 0.0678, 0.6293], ["O", 0.3082, 0.8961, 0.7537], ["O", 0.599, 0.3991, 0.2762], ["Hf", 0.799, 0.5328, 0.6129], ["O", 0.2051, 0.9814, 0.8485], ["Hf", 0.6333, 0.9555, 0.5548], ["O", 0.9388, 0.5392, 0.6645], ["Hf", 0.7652, 0.0572, 0.4119], ["Hf", 0.1633, 0.3618, 0.8481], ["Sc", 0.2821, 0.7141, 0.7351], ["O", 0.7242, 0.2895, 0.4489], ["O", 0.743, 0.1226, 0.6086], ["O", 0.4421, 0.7618, 0.287], ["Hf", 0.1249, 0.6585, 0.6277], ["O", 0.1583, 0.0022, 0.7453], ["Hf", 0.9387, 0.1782, 0.6297], ["O", 0.239, 0.286, 0.5657], ["Hf", 0.958, 0.4569, 0.7376], ["Hf", 0.5762, 0.3317, 0.4428], ["O", 0.4285, 0.1429, 0.4718], ["Hf", 0.3199, 0.2792, 0.6358], ["Hf", 0.0538, 0.9032, 0.5974], ["O", 0.7535, 0.3632, 0.5648], ["O", 0.2544, 0.7654, 0.4834], ["O", 0.2614, 0.2257, 0.2902], ["O", 0.1181, 0.9787, 0.376], ["Hf", 0.5744, 0.5728, 0.5137], ["Sc", 0.1349, 0.8446, 0.7891], ["O", 0.0941, 0.907, 0.2801], ["O", 0.0412, 0.6307, 0.3993], ["O", 0.5633, 0.6716, 0.4492], ["Hf", 0.0373, 0.995, 0.4438], ["O", 0.4615, 0.3803, 0.4921], ["O", 0.5832, 0.8167, 0.6239], ["O", 0.8789, 0.7406, 0.6359], ["Sc", 0.3911, 0.6483, 0.6216], ["O", 0.0759, 0.6516, 0.77], ["O", 0.6959, 0.9209, 0.3414], ["O", 0.9143, 0.9827, 0.6139], ["Hf", 0.7755, 0.5825, 0.2942], ["Hf", 0.765, 0.0781, 0.2836], ["H", 0.8496, 0.3371, 0.2453], ["H", 0.9786, 0.6259, 0.2249], ["H", 0.0959, 0.8794, 0.2436], ["H", 0.5708, 0.8892, 0.2279], ["H", 0.6754, 0.7494, 0.8545], ["H", 0.6746, 0.549, 0.7622], ["H", 0.185, 0.002, 0.8839], ["H", 0.9594, 0.3613, 0.9157]]}, "structure_after_r2scan": {"lattice_angstrom": [[11.424, 0.0, 0.0], [-5.712, 9.894, 0.0], [0.0, 0.0, 24.738]], "sites_fractional": [["W", 0.2381, 0.7294, 0.0718], ["Se", 0.9038, 0.398, 0.0054], ["Se", 0.9047, 0.3979, 0.1384], ["W", 0.404, 0.0627, 0.0719], ["Se", 0.0714, 0.7309, 0.0044], ["Se", 0.0713, 0.7303, 0.1393], ["W", 0.2378, 0.23, 0.072], ["Se", 0.9044, 0.8968, 0.0042], ["Se", 0.9025, 0.8962, 0.1397], ["W", 0.403, 0.5618, 0.071], ["Se", 0.0719, 0.23, 0.0045], ["Se", 0.0714, 0.23, 0.1397], ["W", 0.5712, 0.8967, 0.0713], ["Se", 0.2368, 0.5628, 0.0035], ["Se", 0.2385, 0.563, 0.1396], ["W", 0.5705, 0.3963, 0.0715], ["Se", 0.2372, 0.0629, 0.0045], ["Se", 0.2376, 0.0634, 0.1398], ["W", 0.7377, 0.7294, 0.0715], ["Se", 0.4034, 0.3954, 0.0037], ["Se", 0.4048, 0.397, 0.1394], ["W", 0.9052, 0.0638, 0.0717], ["Se", 0.5708, 0.7295, 0.0038], ["Se", 0.5695, 0.7273, 0.1378], ["W", 0.7362, 0.2303, 0.0713], ["Se", 0.4039, 0.8961, 0.0042], ["Se", 0.4051, 0.8963, 0.1395], ["W", 0.9036, 0.5649, 0.0717], ["Se", 0.5694, 0.2292, 0.0038], ["Se", 0.5703, 0.23, 0.1393], ["W", 0.0704, 0.897, 0.0721], ["Se", 0.737, 0.5631, 0.0038], ["Se", 0.7367, 0.5628, 0.1393], ["W", 0.0721, 0.3968, 0.0717], ["Se", 0.7384, 0.0641, 0.0039], ["Se", 0.7388, 0.0658, 0.1379], ["O", 0.3682, 0.6972, 0.3854], ["Hf", 0.2942, 0.009, 0.6872], ["O", 0.994, 0.6648, 0.5656], ["O", 0.6863, 0.5262, 0.4561], ["O", 0.4699, 0.8408, 0.5016], ["O", 0.5641, 0.4839, 0.747], ["O", 0.0192, 0.126, 0.3729], ["O", 0.1582, 0.1864, 0.4616], ["O", 0.7509, 0.2395, 0.2502], ["O", 0.3966, 0.565, 0.5392], ["Hf", 0.7506, 0.7142, 0.4206], ["O", 0.737, 0.7549, 0.5168], ["Hf", 0.2568, 0.1631, 0.7918], ["O", 0.1412, 0.5426, 0.6922], ["Hf", 0.5857, 0.2128, 0.6129], ["O", 0.5355, 0.0492, 0.2982], ["O", 0.5329, 0.9779, 0.4105], ["O", 0.8683, 0.7256, 0.3554], ["O", 0.9416, 0.2976, 0.6877], ["Hf", 0.1237, 0.3102, 0.4068], ["O", 0.4131, 0.5355, 0.2793], ["O", 0.6482, 0.8975, 0.2357], ["O", 0.2109, 0.7285, 0.3109], ["Sc", 0.2915, 0.1784, 0.5153], ["Sc", 0.0276, 0.6667, 0.4779], ["O", 0.4796, 0.2735, 0.3653], ["O", 0.4395, 0.2507, 0.59], ["Sc", 0.1764, 0.4064, 0.5382], ["Hf", 0.4132, 0.877, 0.3376], ["O", 0.3275, 0.4891, 0.8629], ["Hf", 0.3757, 0.939, 0.4585], ["O", 0.3505, 0.2135, 0.7081], ["O", 0.1045, 0.2153, 0.665], ["O", 0.5075, 0.1265, 0.687], ["O", 0.72, 0.0688, 0.4999], ["O", 0.9208, 0.0758, 0.2685], ["O", 0.7597, 0.418, 0.3511], ["O", 0.6249, 0.6661, 0.8309], ["O", 0.4741, 0.0356, 0.5708], ["O", 0.3945, 0.6428, 0.7572], ["O", 0.7817, 0.1834, 0.3539], ["O", 0.9445, 0.4641, 0.4791], ["Hf", 0.5867, 0.7249, 0.2927], ["O", 0.6571, 0.3878, 0.6612], ["Sc", 0.2694, 0.5764, 0.322], ["O", 0.9469, 0.6251, 0.2799], ["O", 0.0697, 0.4228, 0.3566], ["Sc", 0.6182, 0.2534, 0.3092], ["O", 0.1556, 0.8387, 0.6435], ["Hf", 0.904, 0.4066, 0.3948], ["O", 0.1358, 0.1771, 0.846], ["O", 0.1937, 0.5612, 0.5813], ["Hf", 0.1543, 0.3773, 0.7106], ["O", 0.1255, 0.9732, 0.5192], ["O", 0.9219, 0.2447, 0.4419], ["O", 0.9458, 0.7852, 0.4544], ["O", 0.2671, 0.3505, 0.7699], ["Hf", 0.5685, 0.3016, 0.7381], ["Hf", 0.4478, 0.5379, 0.8002], ["O", 0.7141, 0.6895, 0.2519], ["O", 0.4507, 0.2418, 0.8046], ["O", 0.2985, 0.4092, 0.3686], ["Hf", 0.829, 0.2814, 0.5104], ["O", 0.2019, 0.4675, 0.4634], ["O", 0.8248, 0.9259, 0.4298], ["Hf", 0.0788, 0.7741, 0.3449], ["Hf", 0.07, 0.0643, 0.3044], ["O", 0.3256, 0.4584, 0.6584], ["Hf", 0.4067, 0.3732, 0.3132], ["O", 0.3267, 0.7545, 0.6527], ["Hf", 0.3669, 0.6575, 0.4629], ["O", 0.9769, 0.2846, 0.563], ["Hf", 0.7405, 0.785, 0.5921], ["O", 0.0582, 0.3917, 0.7811], ["O", 0.6353, 0.5701, 0.5903], ["O", 0.021, 0.3525, 0.8993], ["O", 0.2776, 0.8967, 0.3884], ["O", 0.618, 0.6094, 0.3516], ["O", 0.7571, 0.3717, 0.7623], ["O", 0.1991, 0.0641, 0.6275], ["O", 0.305, 0.8927, 0.7489], ["O", 0.5828, 0.3951, 0.2745], ["Hf", 0.7936, 0.5351, 0.6108], ["O", 0.2134, 0.9869, 0.8453], ["Hf", 0.5904, 0.9607, 0.5592], ["O", 0.931, 0.542, 0.664], ["Hf", 0.7389, 0.0475, 0.4135], ["Hf", 0.1417, 0.3498, 0.846], ["Sc", 0.283, 0.7122, 0.7316], ["O", 0.7061, 0.2731, 0.4473], ["O", 0.7256, 0.1242, 0.6095], ["O", 0.4256, 0.7541, 0.2835], ["Hf", 0.1171, 0.6495, 0.6254], ["O", 0.1501, 0.9921, 0.7431], ["Hf", 0.9212, 0.169, 0.627], ["O", 0.2249, 0.2756, 0.5646], ["Hf", 0.9456, 0.459, 0.7372], ["Hf", 0.5597, 0.3172, 0.4371], ["O", 0.4148, 0.1281, 0.4702], ["Hf", 0.3049, 0.2747, 0.6353], ["Hf", 0.0519, 0.9003, 0.5928], ["O", 0.7428, 0.3624, 0.5645], ["O", 0.2283, 0.7464, 0.48], ["O", 0.245, 0.2156, 0.2838], ["O", 0.1001, 0.9622, 0.3707], ["Hf", 0.558, 0.5498, 0.5119], ["Sc", 0.1376, 0.8426, 0.789], ["O", 0.0796, 0.8993, 0.2741], ["O", 0.0117, 0.6152, 0.3965], ["O", 0.5426, 0.6569, 0.4498], ["Hf", 0.0268, 0.9897, 0.4383], ["O", 0.4431, 0.3607, 0.4867], ["O", 0.5792, 0.8063, 0.6068], ["O", 0.8717, 0.7438, 0.6293], ["Sc", 0.3835, 0.6334, 0.6161], ["O", 0.0678, 0.6508, 0.7693], ["O", 0.6725, 0.9117, 0.3426], ["O", 0.9061, 0.9812, 0.6007], ["Hf", 0.7524, 0.5775, 0.3012], ["Hf", 0.7486, 0.0687, 0.2842], ["H", 0.8259, 0.3123, 0.2315], ["H", 0.9942, 0.609, 0.2515], ["H", 0.0496, 0.8578, 0.2392], ["H", 0.5579, 0.878, 0.2262], ["H", 0.654, 0.7113, 0.8651], ["H", 0.655, 0.5599, 0.7456], ["H", 0.2112, 0.0044, 0.8833], ["H", 0.9534, 0.3683, 0.9145]]}, "definitions": "The barrier for holes is the channel's valence edge less the insulator's, and that for electrons is the insulator's conduction edge less the channel's. By our own rule, the glass's valence edge passes over one filled level for every 20 anions, which in oxides usually puts it 0.2 to 0.7 eV under the highest, and with nitrogen can put it further. Its conduction edge passes over up to as many empty levels that are spread over fewer than ten atoms.", "run_times": ["r²SCAN and HSE06 on the channel in our DFT code, 2 runs (3 to 12 atoms): 24 to 45 s each on 16 vCPUs (AMD EPYC, Intel Xeon).", "melt, quench and vibrations of the glass with PET-MAD, 6 runs (87 atoms): 2,039 to 2,196 s each on 4 vCPUs (AMD EPYC).", "r²SCAN relaxation of the glass in our DFT code, 6 runs (87 atoms): 123 to 295 s each on 16 vCPUs (AMD EPYC, Intel Xeon).", "levels of the glass in our DFT code, once with HSE06 and twice with dielectric-dependent PBE0, 6 runs (87 atoms): 292 to 955 s each on 16 vCPUs (AMD EPYC, Intel Xeon).", "melt and quench of the film with PET-MAD, 16 runs (128 atoms): 948 to 3,147 s each on 4 vCPUs (AMD EPYC, Intel Xeon).", "relaxation of the sheet on the film with PET-MAD and D3, 16 runs (164 atoms): 314 to 752 s each on 4 vCPUs (AMD EPYC, Intel Xeon).", "r²SCAN+rVV10 relaxation of the stack in our DFT code, 16 runs (164 atoms): 110 to 326 s each on 16 vCPUs (AMD EPYC, Intel Xeon)."]}